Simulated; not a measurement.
{"material": "amorphous SiO₂/largely crystalline HfO₂ with an oxide layer of 75% In and 25% Ta", "family": "dipole layers between amorphous silica and largely crystalline hafnia", "design": {"dopant": "Ta", "codopant": "In", "share": 75}, "added_cations_1e14_per_cm2": {"In": 5.44, "Ta": 1.81}, "method": "Learned potentials made this structure. NEP89 quenched the two films, and PET-MAD relaxed them, and then, with every mass set to 25 u, melted the middle of the stack at 5000 K, held it at 3200 K for 4.5 ps, cooled it to 1400 K in 9 ps and then to 100 K, and relaxed it. r²SCAN at 500 eV (PAW, Γ point, dipole correction) then relaxed it for up to 12 steps, towards 0.12 eV/Å. Atoms tagged 0 stayed where the potentials put them, and those tagged 2 moved as one body. The undoped stacks' and crystalline oxides' values were calculated beforehand in the DFT code, with the same PAW files. A threshold shift is the vacuum step of a blank, which is the same stack with a layer of HfO₂, less this stack's.", "check_against_measurements": "This method missed its check: for six elements, differences between mean shifts were 0.32 V off, where 0.25 was allowed and predicting no change gives 0.44. That supports a large change's direction, and not its size. The other quantities are unchecked. No measured shift was compared for In.", "limits": "There is no silicon channel, gate metal or fixed charge, and the layer was put at the interface by hand. The potentials have no explicit long-range electrostatics. PET-MAD's energies favour large dipoles more than r²SCAN's do, so it probably exaggerates differences between layers. The slab's free faces can set its gap. The melt's height is fixed by an assumed volume for each oxide, which the added thickness mostly repeats.", "note": "This is one small glass. Its step scatters from glass to glass by 0.6 to 1.2 V, depending on the layer, so only the mean of many is a prediction. A state's shares are as the DFT code divides it among the atoms, and another division would give other shares.", "zero_of_the_shifts": "The blank only adds HfO₂ to HfO₂, which should shift nothing, yet its vacuum step lies 0.26 ± 0.05 V from that of the stack with no layer, for an unknown cause. So the zero of these shifts is unsure by about that much, and those from the blank were mostly more negative than the measured ones. This layer's mean shift is negative from the blank and positive from the stack with no layer, so the calculation doesn't show which way it moves a threshold.", "threshold_shift_of_all_cells_V": {"mean": -0.159, "standard_error": 0.066, "cells": 127, "mean_from_the_stack_with_no_layer": 0.106}, "r2SCAN": {"vacuum_step_hafnia_less_silica_eV": -0.146, "slab_gap_eV": 2.991, "highest_filled_state_shares": {"Si": 0.0, "O": 0.94, "Hf": 0.05, "In": 0.01, "Ta": 0.0}, "lowest_empty_state_shares": {"Si": 0.04, "O": 0.57, "Hf": 0.06, "In": 0.31, "Ta": 0.02}, "threshold_shift_V": -1.393, "largest_force_left_eV_per_angstrom": 0.808, "dopants": {"In": {"effective_coordination_number": 4.82, "oxygen_bond_angstrom": 2.14, "share_of_its_oxygens_on_Si": 0.3, "share_of_its_oxygens_on_Hf": 0.67}, "Ta": {"effective_coordination_number": 4.51, "oxygen_bond_angstrom": 1.899, "share_of_its_oxygens_on_Si": 0.22, "share_of_its_oxygens_on_Hf": 0.33}}, "Si_O_Si_bridges": 45, "oxygens_on_one_Si": 7, "O_O_bonds": 0}, "structure_from_the_learned_potentials": {"cell_angstrom": [10.5, 10.5, 30.0], "elements": "Si O Si O O O O Si Si Si O Si Si O O O O O Si O O O Si Si O O Si O O Si Si O Si O O O O O Si O O Si O O O O O Si Si O O O O Si Si O O O O O O Si Si O O O O Si O Si O O O Hf Hf O Hf Hf O Hf Hf O O O O O O O O O Hf Hf Hf O O O O O O O Hf Hf Hf Hf O O O O Hf O O O Hf O O Hf O O O O O Hf O O O O O Hf O O O O Hf O Hf Hf Hf Hf O O O O O Hf In In O Ta O O Ta O O In O O O O In O O In O O In O", "tags": "1111100100001101100111010101011000010011100001010010110000011100101110112221112112112111112221111212111212121111121222121121221211121111121112211111111111111111111111", "positions_angstrom": [[6.276, 6.988, 9.805], [9.829, 0.04, 12.758], [1.214, 3.486, 10.989], [6.062, 1.537, 13.417], [7.133, 0.38, 9.965], [4.228, 0.771, 6.287], [3.615, 0.023, 8.641], [0.742, 6.208, 10.288], [8.544, 1.323, 6.403], [1.654, 8.799, 6.907], [7.317, 7.693, 6.384], [6.32, 3.353, 6.439], [9.831, 6.712, 12.641], [7.412, 4.064, 10.079], [10.498, 6.438, 8.828], [6.49, 6.196, 11.198], [0.114, 7.302, 11.322], [3.289, 8.769, 6.738], [4.272, 9.977, 7.256], [6.619, 8.493, 10.138], [0.222, 2.253, 11.433], [8.179, 10.089, 14.684], [1.027, 1.058, 6.118], [5.998, 3.335, 9.522], [3.034, 5.487, 8.304], [5.76, 2.333, 10.815], [7.544, 6.204, 7.026], [2.4, 6.141, 10.57], [8.376, 9.32, 8.267], [6.674, 2.377, 12.168], [7.451, 4.95, 11.483], [3.107, 3.1, 7.413], [0.102, 6.146, 7.248], [7.594, 2.522, 5.854], [7.888, 10.376, 5.987], [8.189, 1.871, 11.896], [9.104, 5.886, 6.719], [1.35, 9.315, 8.449], [3.142, 10.318, 11.575], [9.708, 0.239, 10.243], [0.249, 4.8, 10.915], [2.081, 4.222, 7.948], [1.308, 1.248, 7.724], [0.946, 4.78, 6.941], [2.177, 1.953, 5.34], [2.935, 0.623, 12.944], [8.712, 1.345, 8.047], [6.334, 9.848, 10.94], [7.343, 9.203, 6.987], [6.665, 4.953, 6.446], [6.837, 3.953, 12.65], [1.139, 9.95, 5.86], [4.807, 10.226, 11.254], [3.749, 5.716, 9.683], [8.544, 0.18, 9.171], [5.803, 9.532, 7.379], [6.145, 2.661, 7.917], [0.892, 7.412, 6.598], [7.179, 6.339, 8.605], [8.753, 5.604, 12.158], [1.672, 3.512, 9.398], [9.598, 1.153, 11.584], [2.012, 0.276, 8.835], [4.918, 3.121, 5.602], [2.238, 3.465, 12.219], [10.025, 1.533, 5.758], [2.135, 0.562, 10.434], [8.624, 9.538, 13.208], [4.77, 4.413, 9.763], [3.613, 2.255, 6.113], [4.688, 7.002, 9.54], [7.24, 9.699, 12.339], [1.987, 9.656, 22.811], [8.993, 7.985, 23.942], [0.254, 5.548, 22.333], [0.32, 6.174, 20.308], [8.996, 2.675, 21.716], [0.072, 4.448, 18.908], [9.002, 4.559, 22.839], [3.534, 5.711, 18.479], [5.382, 8.114, 20.301], [7.243, 6.74, 24.069], [8.696, 4.582, 19.241], [6.473, 1.21, 16.435], [5.491, 1.593, 23.516], [5.338, 3.806, 15.312], [7.228, 8.98, 20.667], [2.464, 8.517, 14.9], [8.905, 5.645, 14.828], [3.931, 6.188, 16.44], [3.734, 0.257, 23.348], [7.235, 0.257, 23.36], [5.49, 7.993, 23.935], [3.459, 9.008, 20.278], [3.762, 3.662, 21.233], [1.655, 0.824, 15.635], [8.861, 1.763, 19.887], [3.745, 9.179, 24.652], [0.277, 9.001, 20.371], [8.993, 1.589, 23.532], [0.081, 0.676, 19.486], [5.714, 2.782, 17.676], [3.492, 0.154, 18.987], [3.754, 5.552, 22.332], [5.266, 4.566, 18.516], [1.992, 1.593, 23.514], [7.067, 6.354, 20.419], [1.982, 7.086, 22.135], [3.76, 4.898, 14.982], [3.899, 1.139, 21.527], [8.921, 9.909, 18.994], [3.693, 6.343, 20.416], [2.112, 2.526, 21.633], [5.504, 4.565, 22.829], [5.483, 9.981, 19.138], [0.232, 0.255, 23.359], [5.484, 7.085, 22.129], [3.743, 6.738, 24.072], [10.461, 5.217, 16.937], [0.239, 9.175, 24.66], [6.021, 2.059, 19.458], [7.27, 0.37, 19.704], [7.233, 9.178, 24.66], [2.144, 3.773, 15.373], [2.002, 4.563, 22.83], [0.244, 6.734, 24.078], [7.125, 1.077, 21.573], [7.258, 5.549, 22.331], [0.302, 3.633, 21.046], [10.353, 2.926, 14.293], [7.244, 3.62, 21.406], [5.492, 9.658, 22.8], [7.146, 5.618, 18.509], [2.14, 7.154, 18.372], [0.195, 4.657, 15.004], [8.965, 8.056, 20.172], [5.481, 2.65, 21.724], [1.989, 7.988, 23.94], [2.08, 1.469, 19.861], [6.975, 6.68, 16.451], [0.206, 1.112, 21.534], [8.996, 7.082, 22.134], [8.987, 9.652, 22.814], [1.834, 7.761, 20.195], [7.105, 4.844, 15.315], [9.231, 7.122, 16.461], [2.664, 8.788, 11.632], [6.455, 0.326, 14.857], [1.502, 10.269, 18.187], [0.194, 2.442, 18.215], [1.75, 9.514, 16.301], [0.077, 8.636, 16.28], [2.216, 4.256, 18.387], [5.047, 8.005, 16.628], [3.769, 6.013, 13.45], [9.1, 8.008, 13.312], [3.884, 1.79, 17.649], [0.595, 6.208, 13.594], [1.97, 2.418, 17.19], [8.645, 7.156, 18.438], [5.47, 9.323, 15.081], [1.618, 1.967, 13.679], [5.385, 7.202, 18.533], [3.547, 9.397, 17.224], [2.45, 7.501, 13.115], [7.34, 3.939, 17.155]]}, "structure_after_r2SCAN": {"cell_angstrom": [10.5, 10.5, 30.0], "elements": "Si O Si O O O O Si Si Si O Si Si O O O O O Si O O O Si Si O O Si O O Si Si O Si O O O O O Si O O Si O O O O O Si Si O O O O Si Si O O O O O O Si Si O O O O Si O Si O O O Hf Hf O Hf Hf O Hf Hf O O O O O O O O O Hf Hf Hf O O O O O O O Hf Hf Hf Hf O O O O Hf O O O Hf O O Hf O O O O O Hf O O O O O Hf O O O O Hf O Hf Hf Hf Hf O O O O O Hf In In O Ta O O Ta O O In O O O O In O O In O O In O", "tags": "1111100100001101100111010101011000010011100001010010110000011100101110112221112112112111112221111212111212121111121222121121221211121111121112211111111111111111111111", "positions_angstrom": [[6.218, 7.027, 9.755], [9.822, 0.156, 12.741], [1.319, 3.529, 10.998], [6.314, 1.663, 13.38], [7.116, 0.395, 9.913], [4.228, 0.771, 6.287], [3.615, 0.023, 8.641], [0.713, 6.232, 10.308], [8.544, 1.323, 6.403], [1.654, 8.799, 6.907], [7.317, 7.693, 6.384], [6.32, 3.353, 6.439], [9.672, 6.618, 12.67], [7.37, 4.085, 9.892], [10.498, 6.438, 8.828], [6.257, 6.141, 11.114], [0.217, 7.307, 11.424], [3.289, 8.769, 6.738], [4.272, 9.977, 7.256], [6.6, 8.498, 10.17], [0.395, 2.234, 11.419], [8.15, 10.05, 14.663], [1.027, 1.058, 6.118], [5.941, 3.35, 9.472], [3.034, 5.487, 8.304], [5.769, 2.385, 10.799], [7.544, 6.204, 7.026], [2.383, 6.206, 10.518], [8.376, 9.32, 8.267], [6.792, 2.44, 12.062], [7.428, 5.043, 11.214], [3.107, 3.1, 7.413], [0.102, 6.146, 7.248], [7.594, 2.522, 5.854], [7.888, 10.376, 5.987], [8.286, 2.014, 11.639], [9.104, 5.886, 6.719], [1.35, 9.315, 8.449], [3.16, 10.447, 11.544], [9.742, 0.25, 10.209], [0.304, 4.784, 10.922], [2.081, 4.222, 7.948], [1.308, 1.248, 7.724], [0.946, 4.78, 6.941], [2.177, 1.953, 5.34], [2.949, 0.82, 12.87], [8.712, 1.345, 8.047], [6.326, 9.888, 10.918], [7.343, 9.203, 6.987], [6.665, 4.953, 6.446], [6.983, 4.049, 12.485], [1.139, 9.95, 5.86], [4.827, 10.331, 11.25], [3.743, 5.767, 9.669], [8.544, 0.18, 9.171], [5.803, 9.532, 7.379], [6.145, 2.661, 7.917], [0.892, 7.412, 6.598], [7.179, 6.339, 8.605], [8.73, 5.89, 11.507], [1.729, 3.515, 9.407], [9.67, 1.223, 11.514], [2.012, 0.276, 8.835], [4.918, 3.121, 5.602], [2.325, 3.619, 12.263], [10.025, 1.533, 5.758], [2.165, 0.689, 10.387], [8.634, 9.613, 13.161], [4.723, 4.424, 9.745], [3.613, 2.255, 6.113], [4.653, 7.062, 9.384], [7.274, 9.819, 12.278], [1.467, 9.802, 22.026], [8.473, 8.13, 23.156], [-0.266, 5.694, 21.548], [-0.154, 6.327, 19.502], [8.426, 2.814, 20.979], [-0.53, 4.542, 18.308], [8.482, 4.704, 22.053], [3.041, 5.848, 17.668], [4.959, 8.217, 19.506], [6.724, 6.885, 23.284], [8.109, 4.774, 18.645], [6.386, 1.148, 16.456], [4.971, 1.738, 22.73], [4.941, 3.753, 14.659], [6.794, 9.146, 19.89], [2.495, 8.453, 14.632], [8.756, 5.724, 13.989], [3.425, 5.962, 15.622], [3.214, 0.403, 22.563], [6.715, 0.402, 22.574], [4.97, 8.139, 23.149], [3.029, 9.093, 19.666], [3.241, 3.78, 20.495], [1.257, 0.677, 15.413], [8.368, 1.957, 19.122], [3.226, 9.325, 23.866], [-0.263, 9.085, 19.801], [8.474, 1.734, 22.746], [-0.438, 0.843, 18.754], [5.286, 2.936, 17.038], [3.124, 0.31, 18.516], [3.234, 5.697, 21.546], [4.788, 4.707, 17.795], [1.473, 1.738, 22.728], [6.499, 6.537, 19.625], [1.462, 7.232, 21.349], [3.367, 4.689, 14.018], [3.352, 1.212, 20.694], [8.514, 10.076, 18.227], [3.158, 6.468, 19.606], [1.568, 2.731, 20.901], [4.984, 4.711, 22.043], [5.025, 10.134, 18.586], [-0.287, 0.4, 22.573], [4.964, 7.231, 21.344], [3.223, 6.883, 23.287], [9.808, 5.35, 16.41], [-0.281, 9.32, 23.874], [5.465, 2.248, 18.861], [6.814, 0.54, 18.875], [6.713, 9.323, 23.875], [1.791, 3.7, 15.001], [1.483, 4.708, 22.045], [-0.276, 6.88, 23.293], [6.678, 1.232, 20.793], [6.739, 5.695, 21.546], [-0.231, 3.78, 20.336], [10.012, 2.823, 13.938], [6.715, 3.775, 20.673], [4.972, 9.803, 22.014], [6.648, 5.803, 17.714], [1.78, 7.478, 17.472], [-0.108, 4.534, 14.712], [8.482, 8.195, 19.437], [4.977, 2.788, 20.942], [1.47, 8.134, 23.155], [1.597, 1.775, 19.013], [6.639, 6.705, 15.589], [-0.261, 1.268, 20.747], [8.476, 7.227, 21.348], [8.467, 9.798, 22.029], [1.355, 7.986, 19.396], [6.728, 4.903, 14.565], [8.779, 7.242, 15.737], [2.658, 8.946, 11.533], [6.463, 0.373, 14.788], [1.122, 10.082, 17.9], [-0.341, 2.565, 17.458], [1.473, 9.372, 16.044], [-0.17, 8.545, 15.639], [1.635, 4.498, 17.832], [4.301, 7.999, 15.728], [3.871, 6.205, 12.896], [9.082, 8.087, 13.178], [3.553, 1.898, 16.974], [0.569, 6.071, 13.481], [1.632, 2.566, 16.893], [8.088, 7.359, 17.672], [5.376, 9.472, 14.69], [1.382, 1.836, 13.666], [4.918, 7.338, 17.661], [3.285, 9.616, 16.76], [2.237, 7.481, 12.805], [6.94, 4.061, 16.43]]}, "run_times": ["melt and quench of 2 cells with the learned potential PET-MAD, 64 runs (166 atoms): 2,047 to 6,101 s each on 4 vCPUs (AMD EPYC, Intel Xeon).", "r²SCAN relaxation, 128 runs (166 atoms): 127 to 1,337 s each on 16 vCPUs (AMD EPYC, Intel Xeon).", "HSE06 single point, 4 runs (166 atoms): 655 to 1,292 s each on 16 vCPUs (AMD EPYC, Intel Xeon)."]}